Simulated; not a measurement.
{"formula": "Mg2ScNpN4", "space_group": "P2/m", "property": "band gap", "method": {"name": "HSE06, without phonons or spin–orbit coupling", "program": "dft", "known_error": "We have no test on such magnets, and in our tests on four magnetic dioxides of actinides HSE06 missed the measured gap by 0.3 eV on average."}, "notes": ["The least direct gap is taken within one spin.", "HSE06 with spin–orbit coupling isn't set up here for magnets.", "Spin–orbit coupling, which is left out, splits a partly filled f shell, and may change this gap markedly.", "Coordinates of k are in the reciprocal axes of the conventional cell.", "The remaining notes are on the crystal's structure and ground state.", "A partly filled 5f shell has several states in r²SCAN, and a calculation can end in one that is up to 0.1 eV per atom above the lowest, with another gap and another ranking of the magnetic orders.", "The ground state's moments on neptunium are the spins alone, without the orbital moments that spin–orbit coupling brings. The real moments on neptunium, and their order, may be quite different, or they may vanish.", "r²SCAN puts the filled 5f levels of neptunium too high and the empty ones too low, so the real gap may be much wider than r²SCAN's.", "r²SCAN can choose the wrong magnetic order, or give one to a crystal that really has none."], "caution": "The crystal's structure or ground state is in some doubt; see the notes after the results.", "structure": {"cell": {"a": 5.418, "b": 3.311, "c": 5.583, "beta": 108.03}, "sites": [["Mg", "1a", 0, 0, 0], ["Mg", "1f", 0, 0.5, 0.5], ["Sc", "1e", 0.5, 0.5, 0], ["Np", "1g", 0.5, 0, 0.5], ["N", "2m", 0.2689, 0, 0.7455], ["N", "2n", 0.2527, 0.5, 0.2471]], "relaxed_in": "r²SCAN", "starting_structure": "a calculated one from the Alexandria database"}, "values": {"band_gap_eV": 2.21, "gap_type": "indirect", "valence_top_at": "zone-boundary point k = (0.5, 0, 0)", "conduction_bottom_at": "zone-boundary point k = (0.5, 0.5, 0)", "least_direct_gap_eV": 2.36, "least_direct_gap_at": "Γ", "band_gap_with_spin_orbit_eV": null}, "ground_state": {"method": "r²SCAN", "program": "dft", "energy_above_hull_meV_per_atom": 51, "band_gap_eV": 0.54, "band_gap_with_spin_orbit_eV": 0.38, "magnetic_order": "ferromagnetic", "kind_of_order_is_decided_in_this_method": false}, "notes_on_the_results": {"notes": ["Both edges belong to the majority spin.", "The remaining notes are on the crystal's structure and ground state.", "The magnetic order is undecided, since the lowest states are too close to rank with confidence.", "The gap depends on the order: in r²SCAN and on the same k-points, another state, with opposed spins and no net moment, has a gap that is 0.11 eV wider.", "A run with spin–orbit coupling can settle in several states, so it was started both afresh and from the saved density of a run without the coupling. The start from the density gives the values with the coupling, since it ended 10 meV per Np atom below the fresh start, which had a gap of 0.25 eV. These starts can't rule out a still lower state. Each run that read the density was on the DFT code, and its time includes a repeat of the run that saved it."]}, "run_times": {"this_property": ["HSE06 single point with band energies, 2 runs (8 atoms, 80 k-points, bands at 7 k-points, spin-polarised): 2.0 to 3.4 min each on 16 vCPUs (Intel Xeon).", "PBEsol+U single point, 2 runs (8 atoms, 45 k-points, spin-polarised): 12 to 17 s each on 4 vCPUs (Intel Xeon).", "PBEsol+U search for the lowest filling of the orbitals (8 atoms, 45 k-points, spin-polarised, light settings): 42 s on 4 vCPUs (Intel Xeon).", "Together these used 91 vCPU-minutes."]}}